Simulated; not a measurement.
{"formula": "C3H7N2O4PS", "space_group": "P2_1/c", "property": "spin–orbit splittings at the band edges", "method": {"name": "r²SCAN with spin–orbit coupling", "program": "dft", "known_error": "In our tests on 11 semiconductors with no atom heavier than tellurium, r²SCAN's split-off energies were typically 5% under the measured ones (in Carrier and Wei, arXiv:cond-mat/0403409), while its gaps are usually too narrow, and its spin splittings have had only one test against measurement (Sakano et al., arXiv:1205.3005)."}, "notes": ["The bands, and so the gap, were made self-consistent with spin–orbit coupling, with no atom moved.", "The crystal has an inversion, which with time reversal keeps every level twofold, so no band's spins are split.", "Coordinates of k are in the reciprocal axes of the conventional cell.", "The remaining notes are on the crystal's structure and ground state.", "In a crystal of molecules, the gap in r²SCAN+rVV10 was typically 35 to 45% narrower than by G₀W₀ in our tests."], "values": {"r²SCAN_gap_without_the_coupling_eV": 3.92, "r²SCAN_gap_with_the_coupling_eV": 3.92, "valence_top_at": "near k = (0.42, 0, −0.25)", "conduction_bottom_at": "near k = (0.25, 0, −0.17)", "valence_spin_splitting_meV": 0, "valence_spin_splitting_coefficient_α_eV_Å": 0, "conduction_spin_splitting_meV": 0, "conduction_spin_splitting_coefficient_α_eV_Å": 0}, "structure": {"cell": {"a": 9.572, "b": 9.753, "c": 8.143, "beta": 92.87}, "sites": [["C", "4e", 0.1389, 0.2651, 0.0007], ["C", "4e", 0.1816, 0.1068, 0.4686], ["C", "4e", 0.3308, 0.2138, 0.8561], ["H", "4e", 0.0504, 0.2351, 0.0696], ["H", "4e", 0.138, 0.0107, 0.5062], ["H", "4e", 0.1486, 0.67, 0.6589], ["H", "4e", 0.206, 0.0606, 0.9533], ["H", "4e", 0.3424, 0.6673, 0.0538], ["H", "4e", 0.3986, 0.0335, 0.7689], ["H", "4e", 0.4969, 0.1765, 0.7161], ["P", "4e", 0.2478, 0.7981, 0.8531], ["O", "4e", 0.1259, 0.7107, 0.7683], ["O", "4e", 0.1859, 0.6134, 0.483], ["O", "4e", 0.3562, 0.6927, 0.9333], ["O", "4e", 0.326, 0.6248, 0.2249], ["N", "4e", 0.2225, 0.1652, 0.9367], ["N", "4e", 0.4243, 0.1351, 0.7881], ["S", "4e", 0.3314, 0.1091, 0.3564]], "relaxed_in": "r²SCAN+rVV10", "starting_structure": "a measured one from the Crystallography Open Database"}, "ground_state": {"method": "r²SCAN+rVV10", "program": "dft", "energy_above_hull_meV_per_atom": 124, "magnetic_order": "none"}, "notes_on_the_results": {"notes": ["Without the coupling, neither edge is a threefold level that lies clear of the other bands, so no split-off energy is given."]}, "run_times": {"this_property": ["r²SCAN single point, 2 runs (72 atoms): 12 s (16 k-points) and 19 s (54 k-points) on 16 vCPUs (Intel Xeon).", "r²SCAN single point with band energies, 2 runs (72 atoms, 16 k-points): 26 s (bands at 61 k-points) and 29 s (bands at 27 k-points) on 16 vCPUs.", "r²SCAN+SOC single point with band energies (72 atoms, 16 k-points, with a search for the band edges over many further k-points): 27 s on 16 vCPUs (AMD EPYC).", "Together these used 30 vCPU-minutes."]}}